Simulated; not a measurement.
{"formula": "BaS3O9", "space_group": "P2_1", "property": "Raman spectrum", "method": {"name": "harmonic modes at Γ, from force constants, Born charges and Raman tensors by perturbation theory in r²SCAN, with Placzek's formula for a powder's areas at 532 nm and 300 K, off resonance", "program": "The DFT code, with our own scripts for the modes, their symmetries and their areas", "known_error": "In our tests on 40 insulators, half of 110 measured Raman lines were met within 1.4%, and nine in ten within 7%; the line of largest area was the one that is measured strongest in 8 of 10 crystals (whose spectra we took from memory), and no efficiency was set against a measured one."}, "notes": ["Strongest means of largest area. Widths aren't calculated, and a narrow line may stand taller.", "Only a few kinds of bond are examined in naming a mode's motion, so it may also stretch others.", "Stability away from Γ wasn't calculated.", "The remaining notes are on the crystal's structure and ground state.", "The gap in r²SCAN is typically 20 to 30% too narrow, by our tests."], "caution": "Some of these results are doubtful; see the notes after them.", "structure": {"cell": {"a": 8.088, "b": 7.867, "c": 7.592, "beta": 121.82}, "sites": [["Ba", "2a", 0.2745, 0, 0.3227], ["S", "2a", 0.1066, 0.136, 0.7299], ["S", "2a", 0.2145, 0.5145, 0.2502], ["S", "2a", 0.3748, 0.5221, 0.8743], ["O", "2a", 0.0718, 0.4971, 0.3401], ["O", "2a", 0.0903, 0.5546, 0.0325], ["O", "2a", 0.0181, 0.3013, 0.7036], ["O", "2a", 0.3081, 0.6905, 0.795], ["O", "2a", 0.166, 0.0966, 0.5864], ["O", "2a", 0.2503, 0.0945, 0.944], ["O", "2a", 0.3083, 0.3498, 0.2993], ["O", "2a", 0.3533, 0.6497, 0.3688], ["O", "2a", 0.4278, 0.4149, 0.7565]], "relaxed_in": "r²SCAN", "starting_structure": "a calculated one from the Alexandria database"}, "values": {"lines_allowed_by_symmetry": 75, "strongest_line_cm-1": 153, "strongest_line_percent_of_area": 17, "strongest_line_efficiency_1e-9_per_cm_per_sr": 81, "total_efficiency_1e-9_per_cm_per_sr": 490, "lines": [{"frequency_cm-1": 37, "symmetry": "A", "area_percent_of_strongest": null, "kinetic_energy_and_motion": "O 47%, S 29%, Ba 25%"}, {"frequency_cm-1": 42, "symmetry": "A", "area_percent_of_strongest": null, "kinetic_energy_and_motion": "O 39%, Ba 35%, S 26%"}, {"frequency_cm-1": 48, "symmetry": "B", "area_percent_of_strongest": null, "kinetic_energy_and_motion": "O 51%, Ba 42%"}, {"frequency_cm-1": 52, "symmetry": "B", "area_percent_of_strongest": 9, "kinetic_energy_and_motion": "O 51%, S 45%; shifts SO₂ groups"}, {"frequency_cm-1": 57, "symmetry": "A", "area_percent_of_strongest": 11, "kinetic_energy_and_motion": "O 53%, S 24%, Ba 23%"}, {"frequency_cm-1": 64, "symmetry": "A", "area_percent_of_strongest": 6, "kinetic_energy_and_motion": "O 59%, S 40%"}, {"frequency_cm-1": 67, "symmetry": "B", "area_percent_of_strongest": 2, "kinetic_energy_and_motion": "O 61%, S 25%"}, {"frequency_cm-1": 71, "symmetry": "A", "area_percent_of_strongest": 4, "kinetic_energy_and_motion": "Ba 47%, O 35%, S 18%"}, {"frequency_cm-1": 73, "symmetry": "B", "area_percent_of_strongest": 6, "kinetic_energy_and_motion": "O 49%, S 26%, Ba 25%"}, {"frequency_cm-1": 76, "symmetry": "A", "area_percent_of_strongest": 17, "kinetic_energy_and_motion": "O 79%"}, {"frequency_cm-1": 82, "symmetry": "B", "area_percent_of_strongest": 8, "kinetic_energy_and_motion": "O 66%, Ba 18%, S 16%"}, {"frequency_cm-1": 85, "symmetry": "B", "area_percent_of_strongest": 4, "kinetic_energy_and_motion": "O 77%, S 19%; turns S₂O₇ groups"}, {"frequency_cm-1": 90, "symmetry": "A", "area_percent_of_strongest": 17, "kinetic_energy_and_motion": "O 71%, S 19%"}, {"frequency_cm-1": 96, "symmetry": "B", "area_percent_of_strongest": 6, "kinetic_energy_and_motion": "O 53%, S 29%, Ba 18%"}, {"frequency_cm-1": 101, "symmetry": "A", "area_percent_of_strongest": 2, "kinetic_energy_and_motion": "O 56%, Ba 35%"}, {"frequency_cm-1": 107, "symmetry": "B", "area_percent_of_strongest": 9, "kinetic_energy_and_motion": "O 71%, Ba 17%"}, {"frequency_cm-1": 108, "symmetry": "A", "area_percent_of_strongest": 5, "kinetic_energy_and_motion": "O 64%, S 22%"}, {"frequency_cm-1": 109, "symmetry": "A", "area_percent_of_strongest": 5, "kinetic_energy_and_motion": "O 69%, S 20%"}, {"frequency_cm-1": 113, "symmetry": "B", "area_percent_of_strongest": 3, "kinetic_energy_and_motion": "O 58%, Ba 27%, S 15%"}, {"frequency_cm-1": 129, "symmetry": "A", "area_percent_of_strongest": 3, "kinetic_energy_and_motion": "O 56%, Ba 22%, S 22%"}, {"frequency_cm-1": 130, "symmetry": "A", "area_percent_of_strongest": 2, "kinetic_energy_and_motion": "O 70%, S 20%"}, {"frequency_cm-1": 130, "symmetry": "B", "area_percent_of_strongest": 3, "kinetic_energy_and_motion": "O 58%, S 28%"}, {"frequency_cm-1": 135, "symmetry": "B", "area_percent_of_strongest": 3, "kinetic_energy_and_motion": "O 68%, S 18%"}, {"frequency_cm-1": 141, "symmetry": "A", "area_percent_of_strongest": 2, "kinetic_energy_and_motion": "O 75%, S 18%"}, {"frequency_cm-1": 149, "symmetry": "B", "area_percent_of_strongest": 4, "kinetic_energy_and_motion": "O 66%, Ba 19%, S 15%"}, {"frequency_cm-1": 153, "symmetry": "A", "area_percent_of_strongest": 100, "kinetic_energy_and_motion": "O 57%, S 40%; turns SO₂ groups"}, {"frequency_cm-1": 157, "symmetry": "B", "area_percent_of_strongest": 2, "kinetic_energy_and_motion": "O 63%, S 31%"}, {"frequency_cm-1": 160, "symmetry": "A", "area_percent_of_strongest": 4, "kinetic_energy_and_motion": "O 80%; bends S₂O₇ groups"}, {"frequency_cm-1": 162, "symmetry": "B", "area_percent_of_strongest": 5, "kinetic_energy_and_motion": "O 82%; bends S₂O₇ groups"}, {"frequency_cm-1": 210, "symmetry": "B", "area_percent_of_strongest": 5, "kinetic_energy_and_motion": "O 89%; bends S₂O₇ groups"}, {"frequency_cm-1": 213, "symmetry": "A", "area_percent_of_strongest": 14, "kinetic_energy_and_motion": "O 90%; bends S₂O₇ groups"}, {"frequency_cm-1": 226, "symmetry": "A", "area_percent_of_strongest": 12, "kinetic_energy_and_motion": "O 90%; turns SO₂ groups"}, {"frequency_cm-1": 227, "symmetry": "B", "area_percent_of_strongest": 2, "kinetic_energy_and_motion": "O 91%; turns SO₂ groups"}, {"frequency_cm-1": 315, "symmetry": "B", "area_percent_of_strongest": 5, "kinetic_energy_and_motion": "O 91%; bends S₂O₇ groups"}, {"frequency_cm-1": 315, "symmetry": "A", "area_percent_of_strongest": 12, "kinetic_energy_and_motion": "O 92%; bends S₂O₇ groups"}, {"frequency_cm-1": 320, "symmetry": "B", "area_percent_of_strongest": 2, "kinetic_energy_and_motion": "O 88%; bends S₂O₇ groups"}, {"frequency_cm-1": 320, "symmetry": "A", "area_percent_of_strongest": 4, "kinetic_energy_and_motion": "O 88%; bends S₂O₇ groups"}, {"frequency_cm-1": 323, "symmetry": "A", "area_percent_of_strongest": 30, "kinetic_energy_and_motion": "O 84%, S 16%; bends S₂O₇ groups"}, {"frequency_cm-1": 327, "symmetry": "B", "area_percent_of_strongest": 5, "kinetic_energy_and_motion": "O 86%; bends S₂O₇ groups"}, {"frequency_cm-1": 442, "symmetry": "B", "area_percent_of_strongest": 1, "kinetic_energy_and_motion": "O 98%; bends S₂O₇ groups"}, {"frequency_cm-1": 443, "symmetry": "A", "area_percent_of_strongest": "<1", "kinetic_energy_and_motion": "O 99%; bends S₂O₇ groups"}, {"frequency_cm-1": 507, "symmetry": "A", "area_percent_of_strongest": 9, "kinetic_energy_and_motion": "O 90%; bends S₂O₇ groups"}, {"frequency_cm-1": 510, "symmetry": "B", "area_percent_of_strongest": 3, "kinetic_energy_and_motion": "O 92%; bends S₂O₇ groups"}, {"frequency_cm-1": 525, "symmetry": "B", "area_percent_of_strongest": 2, "kinetic_energy_and_motion": "O 71%, S 29%; bends SO₂ groups"}, {"frequency_cm-1": 526, "symmetry": "A", "area_percent_of_strongest": 2, "kinetic_energy_and_motion": "O 73%, S 27%; bends SO₂ groups"}, {"frequency_cm-1": 543, "symmetry": "A", "area_percent_of_strongest": 2, "kinetic_energy_and_motion": "O 78%, S 22%; bends S₂O₇ groups"}, {"frequency_cm-1": 544, "symmetry": "B", "area_percent_of_strongest": 1, "kinetic_energy_and_motion": "O 78%, S 22%; bends S₂O₇ groups"}, {"frequency_cm-1": 546, "symmetry": "A", "area_percent_of_strongest": 2, "kinetic_energy_and_motion": "O 58%, S 42%; bends S₂O₇ groups"}, {"frequency_cm-1": 559, "symmetry": "B", "area_percent_of_strongest": "<1", "kinetic_energy_and_motion": "O 64%, S 36%; bends S₂O₇ groups"}, {"frequency_cm-1": 563, "symmetry": "B", "area_percent_of_strongest": "<1", "kinetic_energy_and_motion": "O 69%, S 31%; bends S₂O₇ groups"}, {"frequency_cm-1": 564, "symmetry": "A", "area_percent_of_strongest": 2, "kinetic_energy_and_motion": "O 73%, S 27%; bends S₂O₇ groups"}, {"frequency_cm-1": 583, "symmetry": "A", "area_percent_of_strongest": 3, "kinetic_energy_and_motion": "O 79%, S 21%; bends S₂O₇ groups"}, {"frequency_cm-1": 583, "symmetry": "B", "area_percent_of_strongest": 2, "kinetic_energy_and_motion": "O 79%, S 21%; bends S₂O₇ groups"}, {"frequency_cm-1": 656, "symmetry": "A", "area_percent_of_strongest": 1, "kinetic_energy_and_motion": "O 73%, S 27%; bends S₂O₇ groups"}, {"frequency_cm-1": 656, "symmetry": "B", "area_percent_of_strongest": "<1", "kinetic_energy_and_motion": "O 74%, S 26%; bends S₂O₇ groups"}, {"frequency_cm-1": 717, "symmetry": "A", "area_percent_of_strongest": 4, "kinetic_energy_and_motion": "O 83%, S 17%; stretches S–O antisymmetrically"}, {"frequency_cm-1": 721, "symmetry": "B", "area_percent_of_strongest": 2, "kinetic_energy_and_motion": "O 86%; stretches S–O antisymmetrically"}, {"frequency_cm-1": 754, "symmetry": "B", "area_percent_of_strongest": 3, "kinetic_energy_and_motion": "O 62%, S 38%; stretches S–O"}, {"frequency_cm-1": 757, "symmetry": "A", "area_percent_of_strongest": 25, "kinetic_energy_and_motion": "O 65%, S 35%; stretches S–O"}, {"frequency_cm-1": 1047, "symmetry": "B", "area_percent_of_strongest": "<1", "kinetic_energy_and_motion": "O 95%; stretches S–O symmetrically"}, {"frequency_cm-1": 1047, "symmetry": "A", "area_percent_of_strongest": 1, "kinetic_energy_and_motion": "O 96%; stretches S–O symmetrically"}, {"frequency_cm-1": 1104, "symmetry": "B", "area_percent_of_strongest": 6, "kinetic_energy_and_motion": "O 84%, S 16%; stretches S–O symmetrically"}, {"frequency_cm-1": 1107, "symmetry": "A", "area_percent_of_strongest": 74, "kinetic_energy_and_motion": "O 84%, S 16%; stretches S–O symmetrically"}, {"frequency_cm-1": 1154, "symmetry": "A", "area_percent_of_strongest": 69, "kinetic_energy_and_motion": "O 76%, S 24%; stretches S–O symmetrically"}, {"frequency_cm-1": 1156, "symmetry": "B", "area_percent_of_strongest": 2, "kinetic_energy_and_motion": "O 76%, S 24%; stretches S–O symmetrically"}, {"frequency_cm-1": 1211, "symmetry": "A", "area_percent_of_strongest": 3, "kinetic_energy_and_motion": "O 56%, S 44%; stretches S–O antisymmetrically"}, {"frequency_cm-1": 1219, "symmetry": "B", "area_percent_of_strongest": 3, "kinetic_energy_and_motion": "O 56%, S 44%; stretches S–O antisymmetrically"}, {"frequency_cm-1": 1242, "symmetry": "B", "area_percent_of_strongest": 4, "kinetic_energy_and_motion": "O 56%, S 44%; stretches S–O antisymmetrically"}, {"frequency_cm-1": 1243, "symmetry": "A", "area_percent_of_strongest": 11, "kinetic_energy_and_motion": "O 56%, S 44%; stretches S–O antisymmetrically"}, {"frequency_cm-1": 1268, "symmetry": "A", "area_percent_of_strongest": 19, "kinetic_energy_and_motion": "O 56%, S 44%; stretches S–O antisymmetrically"}, {"frequency_cm-1": 1286, "symmetry": "B", "area_percent_of_strongest": 2, "kinetic_energy_and_motion": "O 54%, S 46%; stretches S–O antisymmetrically"}, {"frequency_cm-1": 1295, "symmetry": "A", "area_percent_of_strongest": 5, "kinetic_energy_and_motion": "O 54%, S 46%; stretches S–O antisymmetrically"}, {"frequency_cm-1": 1308, "symmetry": "B", "area_percent_of_strongest": 2, "kinetic_energy_and_motion": "O 55%, S 45%; stretches S–O antisymmetrically"}, {"frequency_cm-1": 1316, "symmetry": "A", "area_percent_of_strongest": 2, "kinetic_energy_and_motion": "O 58%, S 42%; stretches S–O antisymmetrically"}, {"frequency_cm-1": 1332, "symmetry": "B", "area_percent_of_strongest": 2, "kinetic_energy_and_motion": "O 57%, S 43%; stretches S–O antisymmetrically"}], "optical_modes_by_where_symmetry_allows_them": {"Raman and infrared": "38A + 37B"}, "mean_electronic_permittivity": 2.44}, "ground_state": {"method": "r²SCAN", "program": "dft", "energy_above_hull_meV_per_atom": 3, "magnetic_order": "none"}, "notes_on_the_results": {"notes": ["Its lines under 50 cm⁻¹ aren't counted among the strongest, in the shares or in the efficiencies. They lie close to the laser's own line, and their areas go nearly as the inverse square of an unsure frequency. As calculated, and in percent of the strongest line above 50 cm⁻¹, those areas are 3 at 37, 6 at 42 and 5 at 48 cm⁻¹.", "The line at 1107 cm⁻¹ is 74% as strong as the strongest, so the calculation's error could make them change places.", "In the vibration at 153 cm⁻¹, with the largest move of an atom taken as 0.1 Å, the first-order changes of length include −0.04 to +0.07 Å for Ba–O (2.68 to 2.92 Å long, and changing most at 2.85).", "For the three strongest lines above 50 cm⁻¹, the sites with at least 15% of the kinetic energy are: S3 (39%) and O4 (23%) in the A line at 153 cm⁻¹; O6 (20%) and O3 (17%) in the A line at 1107 cm⁻¹; O9 (46%), O4 (29%) and S3 (23%) in the A line at 1154 cm⁻¹. An element's sites are numbered in the structure's order.", "Polar modes are given at their transverse frequencies, with only the Raman area that is scattered within about 15 cm⁻¹ of those. Their longitudinal and oblique waves scatter at other frequencies, up to 1346 cm⁻¹, and are left out of the lines, the total and the shares.", "The remaining notes are on the crystal's structure and ground state.", "The crystal's relaxation moved far from the starting structure."]}, "run_times": {"this_property": ["r²SCAN DFPT Γ-point phonons, permittivity and Born charges with their ground state (26 atoms, 3×3×3 k-mesh, further k-points of its own for the field's response): 81 s on 16 vCPUs (AMD EPYC).", "r²SCAN DFPT Raman tensors and χ⁽²⁾ with their ground state (26 atoms, 2×2×2 k-mesh, 3×3×3 k-mesh for the density and further k-points of its own for the field's response): 2.0 min on 16 vCPUs (Intel Xeon).", "Together these used 54 vCPU-minutes."]}}